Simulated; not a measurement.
{"formula": "CaGa7", "space_group": "C2/m", "property": "electric field gradients and quadrupole couplings", "method": {"name": "r²SCAN", "program": "dft", "known_error": "In our tests on 74 crystals, 83 quadrupole couplings of various elements lay typically 10% from the measured ones, and within 25% four times in five, though small ones can be far off."}, "notes": ["The gradients are for atoms at rest. Vzz is the tensor's principal value of largest size. A coupling is the size of eQVzz/h, for the isotope's tabulated quadrupole moment Q (Stone, IAEA, INDC(NDS)-0833, 2021). A site's number counts its element's sites in the structure's order."], "caution": "Some of these results are doubtful; see the notes after them.", "structure": {"cell": {"a": 11.462, "b": 6.875, "c": 4.093, "beta": 98.43}, "sites": [["Ca", "2a", 0, 0, 0], ["Ga", "2b", 0, 0.5, 0], ["Ga", "4i", 0.2544, 0, 0.8124], ["Ga", "8j", 0.1239, 0.301, 0.5951]], "relaxed_in": "r²SCAN", "starting_structure": "a calculated one from the Alexandria database"}, "values": {"sites": {"Ca": {"Vzz_1e21_V_per_m2": 1.53, "asymmetry": 0.41, "isotope": "43Ca", "quadrupole_coupling_size_MHz": 1.51, "highest_NQR_line_MHz": 0.318}, "Ga1": {"Vzz_1e21_V_per_m2": 6.17, "asymmetry": 0.08, "Vzz_axis": "at 89° to its shortest bond (to Ga)", "isotope": "69Ga", "quadrupole_coupling_size_MHz": 25.5, "highest_NQR_line_MHz": 12.8}, "Ga2": {"Vzz_1e21_V_per_m2": 3.19, "asymmetry": 0.49, "Vzz_axis": "at 59° to its shortest bond (to Ga)", "isotope": "69Ga", "quadrupole_coupling_size_MHz": 13.2, "highest_NQR_line_MHz": 6.85}, "Ga3": {"Vzz_1e21_V_per_m2": -3.73, "asymmetry": 0.86, "Vzz_axis": "at 40° to its shortest bond (to Ga)", "isotope": "69Ga", "quadrupole_coupling_size_MHz": 15.4, "highest_NQR_line_MHz": 8.6}}}, "ground_state": {"method": "r²SCAN", "program": "dft", "energy_above_hull_meV_per_atom": 142, "magnetic_order": "none"}, "notes_on_the_results": {"notes": ["By Löwdin's projections, Ga1's p orbital along the axis of Vzz holds 0.56 electrons, and the two across it 0.71 each on average; Ga2's p orbital along the axis of Vzz holds 0.61 electrons, and the two across it 0.67 each on average; Ga3's p orbital along the axis of Vzz holds 0.71 electrons, and the two across it 0.63 each on average. These counts move charge from anions to cations, so they compare only between sites with like neighbours, and to about 0.03 electron. In our tests an imbalance of under 0.2 electron followed the gradient poorly.", "At Ca, a coarser mesh of k-points may change the gradient by up to a quarter, or by 0.04 × 10²¹ V/m² where it is small.", "Where the asymmetry is near 1, Vzz's sign and axis say little."]}, "run_times": {"this_property": ["r²SCAN single point with electric field gradients, 2 runs (8 atoms): 12 s (1,300 k-points) and 48 s (2,448 k-points) on 16 vCPUs.", "r²SCAN single point (8 atoms, 576 k-points): 21 s on 16 vCPUs (Intel Xeon).", "Together these used 22 vCPU-minutes."]}}